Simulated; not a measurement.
{"formula": "C6H14N4O6Zn", "space_group": "P-1", "property": "band gap", "method": {"name": "HSE06, without phonons or spin–orbit coupling, but for the values that name the coupling", "program": "dft", "known_error": "In our tests on crystals of molecules or rare-gas atoms, HSE06's gap was 2 to 4.6 eV narrower than our G₀W₀'s and 3.8 narrower than one measured band gap, though 0.3 above one edge of absorption."}, "notes": ["Coordinates of k are in the reciprocal axes of the conventional cell."], "structure": {"cell": {"a": 7.29, "b": 7.783, "c": 10.502, "alpha": 81.98, "beta": 75.67, "gamma": 70.52}, "sites": [["Zn", "2i", 0.2379, 0.2355, 0.2438], ["C", "2i", 0.0607, 0.9558, 0.6654], ["C", "2i", 0.2192, 0.5644, 0.0682], ["C", "2i", 0.2354, 0.1209, 0.9124], ["C", "2i", 0.2385, 0.4164, 0.6004], ["C", "2i", 0.2809, 0.3775, 0.4584], ["C", "2i", 0.4383, 1.0076, 0.8465], ["O", "2i", -0.0016, 0.1619, 0.2544], ["O", "2i", 0.1239, 0.4594, 0.136], ["O", "2i", 0.2029, 0.2627, 0.4318], ["O", "2i", 0.3906, 0.4466, 0.3723], ["O", "2i", 0.4483, 0.925, 0.2394], ["O", "2i", 0.5066, 0.1648, 0.1209], ["N", "2i", 0.0639, 0.8847, 0.3685], ["N", "2i", 0.1992, 0.6191, 0.9447], ["N", "2i", 0.2576, 0.923, 0.616], ["N", "2i", 0.3372, 0.6228, 0.1184], ["H", "2i", 0.0099, 0.7985, 0.4375], ["H", "2i", 0.0913, 0.5953, 0.9112], ["H", "2i", 0.1026, 0.39, 0.6567], ["H", "2i", 0.129, 0.119, 0.8555], ["H", "2i", 0.211, 0.8578, 0.3286], ["H", "2i", 0.1897, 0.0655, 1.012], ["H", "2i", 0.2297, 0.2622, 0.9133], ["H", "2i", 0.2677, 0.7087, 0.8935], ["H", "2i", 0.2299, 0.5565, 0.6094], ["H", "2i", 0.3013, 1.0078, 0.5415], ["H", "2i", 0.3499, 0.7951, 0.6293], ["H", "2i", 0.3679, 0.5672, 0.2071], ["H", "2i", 0.3632, 0.3279, 0.6431], ["H", "2i", 0.4144, 0.7021, 0.0607]], "relaxed_in": "r²SCAN+rVV10", "starting_structure": "a measured one from the Crystallography Open Database"}, "values": {"band_gap_eV": 6.57, "gap_type": "indirect, but nearly direct", "valence_top_at": "zone-boundary point k = (0, 0, 0.5)", "conduction_bottom_at": "Γ", "least_direct_gap_eV": 6.59, "least_direct_gap_at": "Γ", "band_gap_with_spin_orbit_eV": 6.57}, "ground_state": {"method": "r²SCAN+rVV10", "program": "dft", "energy_above_hull_meV_per_atom": 66, "band_gap_eV": 5.4, "magnetic_order": "none"}, "notes_on_the_results": {"notes": ["Spin–orbit coupling doesn't change the gap in r²SCAN on this structure, and so is taken not to change HSE06's.", "The remaining notes are on the crystal's structure and ground state.", "Its volume ends 8% smaller than in the measured structure from which it began. The calculation leaves out thermal and zero-point expansion."]}, "run_times": {"this_property": ["HSE06 single point with band energies (62 atoms, 12 k-points, bands at 8 k-points): 43 s on 16 vCPUs (Intel Xeon).", "r²SCAN single point, 2 runs (62 atoms): 11 s (18 k-points) and 46 s (75 k-points) on 16 vCPUs (Intel Xeon).", "r²SCAN single point with band energies, 2 runs (62 atoms, 18 k-points): 13 s (bands at 22 k-points) and 43 s (bands at 93 k-points) on 16 vCPUs (Intel Xeon).", "r²SCAN+SOC single point with band energies (62 atoms, 18 k-points, with a search for the band edges over many further k-points): 47 s on 16 vCPUs (Intel Xeon).", "Together these used 54 vCPU-minutes.", "Of these, the runs added for a study of the band edges with spin–orbit coupling (methods run: r²SCAN, r²SCAN+SOC) used 43 vCPU-minutes.", "A calculation may also rest on runs that weren't added for it."]}}